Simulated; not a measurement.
{"formula": "Lu2Si2O7", "space_group": "P-1", "property": "orbital make-up of the electronic states", "method": {"name": "r²SCAN, with Löwdin's projections of the states", "program": "our DFT code", "known_error": "In our tests on 61 crystals, our DFT code and VASP agreed within 0.05 eV on a centre and 1 point on a share nine times in ten, but another choice of orbitals often changes a share by 10 to 60% of itself, and typically moves a centre by 0.1 eV, or by 0.3 for an early metal's d and 0.7 for a metal's p."}, "notes": ["Our DFT code projects the states on free atoms' orbitals, made orthogonal by Löwdin's method, and our own script averages over energy, so counts and shares are approximate.", "A shell's centre is the mean energy of the middle 80% of its filled states, over all its element's atoms, and its marks are the means around their 10% and 90% points. Its count includes its share of the bonds, so a formally empty shell has one too.", "What a shell has below the lowest energy that is counted, as in the 2s bands of N, O and F, is left out, so its count can be short.", "Energies are from the valence-band top, and states are counted down to −12 eV. A shell may have gaps between its marks, so its centre is a mean and needn't be a level. Weight in a distant band can pull a mark far out, and the centre too.", "The shares of the highest filled and the lowest empty state are means over any states that are degenerate with them. Those within 0.3 eV can differ, since a flatter band nearby can outweigh that state.", "The d shell of Lu is wide enough to take in part of the neighbours' states, so its weight in the filled states can be too high.", "r²SCAN puts Lu's filled 4f levels too high, so their centre is too shallow, and their share of the highest filled states can be too high.", "These states are calculated without spin–orbit coupling, which would split Lu 4f.", "The remaining notes are on the crystal's structure and ground state.", "The gap in r²SCAN is typically 20 to 30% too narrow, by our tests."], "caution": "Some of these results are doubtful; see the notes after them.", "structure": {"cell": {"a": 6.533, "b": 6.555, "c": 11.895, "alpha": 94.22, "beta": 91.8, "gamma": 92.47}, "sites": [["Lu", "2i", 0.0457, 0.3269, 0.114], ["Lu", "2i", 0.1178, 0.0887, 0.3554], ["Lu", "2i", 0.3239, 0.8252, 0.111], ["Lu", "2i", 0.3678, 0.2128, 0.6355], ["Si", "2i", 0.1426, 0.6232, 0.3762], ["Si", "2i", 0.1572, 0.1484, 0.8863], ["Si", "2i", 0.3781, 0.722, 0.5936], ["Si", "2i", 0.4882, 0.6654, 0.8256], ["O", "2i", 0.0013, 0.3345, 0.9178], ["O", "2i", 0.0035, 0.9826, 0.8141], ["O", "2i", 0.0396, 0.2281, 0.5844], ["O", "2i", 0.0731, 0.4104, 0.3068], ["O", "2i", 0.2262, 0.9016, 0.6226], ["O", "2i", 0.228, 0.0816, 0.0083], ["O", "2i", 0.2797, 0.5702, 0.4881], ["O", "2i", 0.2907, 0.782, 0.3105], ["O", "2i", 0.3, 0.7047, 0.9075], ["O", "2i", 0.3496, 0.4859, 0.1238], ["O", "2i", 0.3535, 0.2114, 0.8168], ["O", "2i", 0.3881, 0.1329, 0.2145], ["O", "2i", 0.4013, 0.5615, 0.6941], ["O", "2i", 0.411, 0.1756, 0.4499]], "relaxed_in": "r²SCAN", "starting_structure": "a calculated one from the Open Quantum Materials Database"}, "values": {"filled_shells": {"Lu 5d": {"electrons_per_atom": 1.1, "centre_eV": -3.37, "lower_mark_eV": -5.6, "upper_mark_eV": -1.3}, "Lu 4f": {"electrons_per_atom": 14.0, "centre_eV": -2.05, "lower_mark_eV": -2.5, "upper_mark_eV": -1.5}, "Si 3p": {"electrons_per_atom": 0.9, "centre_eV": -4.5, "lower_mark_eV": -6.2, "upper_mark_eV": -2.2}, "O 2p": {"electrons_per_atom": 5.1, "centre_eV": -2.86, "lower_mark_eV": -5.6, "upper_mark_eV": -0.8}}, "shares_within_0.3_eV_of_the_valence_band_top_percent": {"O 2p": 92, "Lu 4f": 4, "Lu 5d": 2, "the rest": 2}, "shares_within_0.3_eV_of_the_conduction_band_bottom_percent": {"Lu 5d": 18, "O 2p": 5, "Si 3p": 1, "the rest": 76}, "shares_of_the_highest_filled_state_percent": {"O 2p": 93, "Lu 4f": 4, "Lu 5d": 1, "the rest": 2}, "shares_of_the_lowest_empty_state_percent": {"Lu 5d": 15, "O 2p": 3, "Si 3p": 1, "the rest": 82}}, "ground_state": {"method": "r²SCAN", "program": "our DFT code", "energy_above_hull_meV_per_atom": 31, "magnetic_order": "none"}, "notes_on_the_results": {"notes": ["The rest of the states lies in shells that aren't named, such as most elements' outer s, or in no orbital, as between the atoms. At the conduction-band bottom it is so large that the named shells are a poor description. Most metals' empty p shells aren't projected on, so their neighbours' counts and shares take in part of that weight.", "The remaining notes are on the crystal's structure and ground state.", "The crystal lies 31 meV per atom above another structure of this formula, a measured one (COD 8100597) in space group C2/m."]}, "run_times": {"this_property": ["Our DFT code, r²SCAN single point with density of states (44 atoms, 48 k-points, 405-point k-mesh for the density of states): 4.0 min on 16 vCPUs (AMD EPYC)."]}}